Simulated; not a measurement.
{"formula": "BAs", "space_group": "F-43m", "property": "relaxed structure and ground state", "method": {"name": "r²SCAN-L", "program": "VASP 6.6.1", "in_general": "The crystal is relaxed with density functional theory in VASP, a plane-wave PAW code, using r²SCAN-L, a meta-GGA functional that takes the density's Laplacian in place of the orbitals' kinetic energy, with spin. DFT starts from a learned potential's guess (PET-MAD or PET-OMat) where that lies near the starting structure, and from the starting structure too where the guess goes far. A few collinear magnetic orders are tried wherever a moment survives, and the relaxation keeps the starting symmetry unless such an order lowers it. All this is at 0 K, for perfectly ordered crystals, without zero-point energy, spin–orbit coupling, a Hubbard U or long-range dispersion forces. VASP gives the energies, forces and stresses, and our own optimiser moves the atoms and the cell, with the stress corrected for the finite cutoff. With moments it converges badly in VASP at these settings. In our tests on 16 small magnets a tenth of its runs failed, and only four crystals had a result after four or more hours on 16 CPUs. Four elements that it doesn't take here converged in it to energies that seem too low by over 0.1 eV per atom, and a compound could do the same.", "caveats": ["In our tests this functional took one or more elements, which it isn't run on, to energies that seem too low by over 0.1 eV per atom. A compound could do the same."]}, "values": {"volume_Å3_per_atom": 13.83, "density_g_per_cm3": 5.15, "formation_energy_eV_per_atom": -0.068, "band_gap_eV": 1.36, "least_direct_gap_eV": 3.28, "magnetic_order": "none"}, "structure": {"cell": {"a": 4.8}, "sites": [["B", "4a", 0, 0, 0], ["As", "4c", 0.25, 0.25, 0.25]], "relaxed_in": "r²SCAN-L", "starting_structure": "a measured one from the Crystallography Open Database", "before_relaxation": {"space_group": "F-43m", "cell": {"a": 4.777}, "sites": [["B", "4a", 0, 0, 0], ["As", "4c", 0.25, 0.25, 0.25]]}}, "measured": ["Measured at an unlisted temperature: a = 4.777 Å (Wyckoff, Crystal Structures, volume 1, 1963; COD 9008833). The relaxed volume is 1.4% larger."], "notes_on_the_results": {"notes": ["Relaxed BAs: space group F-43m, 2 atoms in the primitive cell, 13.83 Å³ per atom, 5.15 g/cm³", "Neighbours: B has 4 As at 2.08 Å. As has 4 B at 2.08 Å.", "Formation energy: −0.068 eV per atom, from α-rhombohedral B (space group R-3m) and grey As (space group R-3m).", "Magnetism: no moments survive from a start with parallel spins.", "Band gap (r²SCAN-L): 1.36 eV, indirect, from Γ to a point near k = (0.78, 0, 0). The least direct gap is 3.28 eV, at Γ. Here k is in the reciprocal axes of the conventional cell."]}, "run_times": {"this_calculation": ["VASP, r²SCAN-L single point, 2 runs (2 atoms): 12 s (9×9×9 k-mesh) and 23 s (6×6×6 k-mesh, spin-polarised, light settings) on 4 vCPUs.", "The learned potential PET-OMat, finite-difference Hessian to precondition DFT's relaxation (2 atoms): 7 s on 4 vCPUs (AMD EPYC).", "VASP, r²SCAN-L relaxation (2 atoms, 6×6×6 k-mesh, 3 steps): 26 s on 4 vCPUs (Intel Xeon).", "VASP, r²SCAN-L single point with band energies (2 atoms, 7×7×7 k-mesh, bands at 81 k-points): 45 s on 4 vCPUs (AMD EPYC).", "Together these used 7.5 vCPU-minutes."]}}